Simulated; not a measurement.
{"formula": "C2H12F6N2Si", "space_group": "C2/c", "property": "relaxed structure and formation energy", "method": {"name": "r²SCAN+rVV10", "program": "dft", "known_error": "On molecular and organic crystals with hydrogen in our tests, none with a Hubbard U, it put 14 formation energies 0.1 eV per atom below their measured enthalpies, and made volumes 5% too small, on average. Its competing phases and elements may have used any of our builds. Put on one zero, their energies agreed within 0.13 meV per atom in nine of ten, but about one magnetic run in fifty ended in another state."}, "notes": ["The hull is built from a list of measured and predicted phases of these elements, in the same method. Most of those were relaxed by a learned potential and then loosely by DFT, which in a few left the potential's cell as it was.", "The formation energy leaves out zero-point energy, which matters with so much hydrogen, and in our tests those of compounds rich in N–H bonds lay 0.06 to 0.19 eV per atom below their measured enthalpies.", "The cohesive energy is relative to free atoms, and not to free molecules.", "An organic compound can lie far above the hull and still keep, since its bonds change only over high barriers.", "The groups are judged by their atoms' distances, and leave out bonds to metals.", "A label such as H1 counts that element's sites, in the structure's order.", "The formation energy is relative to N₂ molecules, H₂ molecules, diamond Si, graphite and F₂ molecules.", "Another structure of this formula may hold other molecules, as an isomer does, and then isn't a form of the same compound.", "In a crystal of molecules, the gap in r²SCAN+rVV10 was typically 35 to 45% narrower than by G₀W₀ in our tests."], "values": {"formation_energy_eV_per_atom": -1.31, "energy_above_hull_meV_per_atom": 51, "cohesive_energy_eV_per_atom": 4.06, "band_gap_eV": 7.66, "gap_is_direct": false, "least_direct_gap_eV": 7.72, "density_g_per_cm3": 1.69, "volume_Å3_per_atom": 8.8, "magnetic_order": "none", "covalent_groups_of_non_metals_per_formula_unit": {"CH6N": 2, "SiF6": 1}, "dimensions_of_bonding": 0, "is_polar": false, "nearest_neighbours_Å": {"N–H": 1.02, "H–C": 1.09, "Si–F": 1.68}, "neighbours": {"N": "3 H (2 at 1.02 and 1 at 1.03 Å) and 1 C at 1.48 Å", "H1, H3 and H6": "1 C at 1.09 Å", "H2": "1 N at 1.03 Å, facing 1 F at 1.75 Å (N–H···F 170°)", "H4 and H5": "1 N at 1.02 Å, facing 1 F at 1.91 to 1.96 Å (N–H···F 151 to 152°)", "Si": "6 F (1 at 1.68 and 5 at 1.70 Å) [SiF₆ octahedron]", "C": "3 H at 1.09 Å and 1 N at 1.48 Å", "F1, F2, F3 and F4": "1 Si at 1.68 to 1.70 Å"}, "lowest_mixture_of_other_formulas": [{"formula": "(NH4)2SiF6", "space_group": "P6_3mc", "share_of_atoms": 0.739, "formation_energy_eV_per_atom": -1.766, "structure_is_from": "the Materials Project"}, {"formula": "CH4", "space_group": "I-43m", "share_of_atoms": 0.217, "formation_energy_eV_per_atom": -0.258, "structure_is_from": "the Materials Project"}, {"formula": "C", "share_of_atoms": 0.043}], "energy_above_that_mixture_meV_per_atom": 51}, "structure": {"cell": {"a": 9.648, "b": 9.352, "c": 9.129, "beta": 100.68}, "sites": [["N", "8f", 0.2245, 0.0343, 0.085], ["H", "8f", 0.1161, 0.3845, 0.4294], ["H", "8f", 0.1424, 0.0887, 0.0199], ["H", "8f", 0.1428, 0.4845, 0.0724], ["H", "8f", 0.1822, 0.0282, 0.6575], ["H", "8f", 0.212, 0.3908, 0.854], ["H", "8f", 0.2329, 0.1261, 0.426], ["Si", "4e", 0, 0.7982, 0.25], ["C", "8f", 0.1946, 0.4458, 0.5042], ["F", "4e", 0, 0.6181, 0.25], ["F", "4e", 0, 0.9795, 0.25], ["F", "8f", 0.0049, 0.2001, 0.9366], ["F", "8f", 0.1797, 0.2004, 0.78]], "relaxed_in": "r²SCAN+rVV10", "before_relaxation": {"source": "a calculated one from the Materials Project", "space_group": "C2/c", "cell": {"a": 9.73, "b": 9.752, "c": 10.014, "beta": 101.52}, "sites": [["N", "8f", 0.2185, 0.043, 0.0822], ["H", "8f", 0.131, 0.3882, 0.4283], ["H", "8f", 0.1434, 0.1025, 0.0178], ["H", "8f", 0.1502, 0.4851, 0.0601], ["H", "8f", 0.1669, 0.0139, 0.6438], ["H", "8f", 0.214, 0.3908, 0.8558], ["H", "8f", 0.2172, 0.1128, 0.437], ["Si", "4e", 0, 0.798, 0.25], ["C", "8f", 0.2057, 0.4518, 0.4977], ["F", "4e", 0, 0.6229, 0.25], ["F", "4e", 0, 0.9748, 0.25], ["F", "8f", 0.019, 0.1988, 0.9259], ["F", "8f", 0.1792, 0.2026, 0.7664]]}}, "notes_on_the_results": {"notes": ["DFT reaches this structure both by itself and after a learned potential has taken the relaxation's first steps. No distortion of lower symmetry was looked for, except any that an order of spins or orbitals brings, so the crystal may be unstable against one.", "The strongest bonds, judged by their lengths, form separate CH₃NH₃ and SiF₆ groups, and the shortest contact between those is H–F at 1.75 Å. Between atoms other than H it is N–F at 2.77 Å.", "Another structure of this formula, one from the Materials Project in space group Pnnm, lies 2 meV per atom below the crystal, which counts as a tie, and its volume is about 2% smaller.", "The relaxed crystal is itself among the listed phases, one from the Materials Project, and the Materials Project or the COD lists a sample in its space group.", "No moments survive from a start with parallel spins.", "The band gap is indirect, from a point near k = (0, 0.8, 0) to Γ. The least direct gap lies at Γ. Here k is in the reciprocal axes of the conventional cell."]}, "run_times": {"relaxation_and_ground_state": ["The learned potential PET-MAD, first guess at the structure, which DFT may not use (46 atoms): 21 s on 4 vCPUs (AMD EPYC).", "r²SCAN+rVV10 single point, 2 runs (46 atoms, 24 k-points, spin-polarised): 12 s each on 16 vCPUs (Intel Xeon).", "r²SCAN+rVV10 relaxation, 4 runs (46 atoms): from 12 s (100 k-points, 2 steps) to 24 s (24 k-points, 13 steps) on 16 vCPUs, summing to 78 s.", "r²SCAN+rVV10 single point with band energies, 2 runs (46 atoms, 24 k-points): 8 s (bands at 14 k-points) and 21 s (bands at 79 k-points) on 16 vCPUs (Intel Xeon).", "Together these used 36 vCPU-minutes."]}}